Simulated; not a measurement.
{"formula": "H3PO4", "space_group": "P2_1/c", "property": "refractive index and optical absorption", "method": {"name": "r²SCAN+rVV10 by independent particles, moved to HSE06's gap, without excitons, local fields, phonons or spin–orbit coupling", "program": "dft", "known_error": "In our tests on three crystals of molecules or rare-gas atoms the refractive index was 6 to 9% too high, partly because their relaxed cells are denser than the measured ones."}, "notes": ["The onsets rest on HSE06's gap, which is too narrow in such crystals, and leave out excitons, which lower a real edge and so take back much of that error, or reverse it. In our two tests, that gap lay 0.3 and 0.4 eV above the measured edge of absorption.", "The remaining notes are on the crystal's structure and ground state.", "In a crystal of molecules, the gap in r²SCAN+rVV10 was typically 35 to 45% narrower than by G₀W₀ in our tests."], "values": {"refractive_index_at_long_wavelengths": 1.52, "electronic_permittivity": 2.3, "refractive_index_at_589_nm": 1.52, "refractive_index_at_589_nm_by_polarisation": {"at 42° from c": 1.51, "along b": 1.52, "at 47° from a": 1.54}, "birefringence_at_long_wavelengths": 0.029, "birefringence_at_589_nm": 0.029, "abbe_number": 93, "onset_of_direct_absorption_at_1_per_μm_eV": 8.73, "onset_above_band_gap_eV": 0.74, "onset_of_direct_absorption_at_10_per_μm_eV": 9.68, "direct_absorption_at_589_nm_per_μm": 0, "efficiency_of_an_ideal_solar_cell_0.5_μm_thick_by_direct_absorption_percent": 0.0}, "measured": ["Measured: refractive index 1.455 (at 589 nm, least principal value).", "Measured: refractive index 1.504 (at 589 nm, middle principal value).", "Measured: refractive index 1.505 (at 589 nm, greatest principal value)."], "structure": {"cell": {"a": 5.626, "b": 4.752, "c": 11.34, "beta": 94.64}, "sites": [["H", "4e", 0.0297, 0.1471, 0.3235], ["H", "4e", 0.226, 0.0607, 0.962], ["H", "4e", 0.355, 0.0174, 0.6731], ["P", "4e", 0.2936, 0.6857, 0.8628], ["O", "4e", 0.1841, 0.113, 0.3747], ["O", "4e", 0.2098, 0.6799, 0.2467], ["O", "4e", 0.2231, 0.6442, 0.4722], ["O", "4e", 0.4321, 0.155, 0.6196]], "relaxed_in": "r²SCAN+rVV10", "starting_structure": "a calculated one from the Materials Project"}, "ground_state": {"method": "r²SCAN+rVV10", "program": "dft", "energy_above_hull_meV_per_atom": 0, "magnetic_order": "none"}, "notes_on_the_results": {"notes": ["Every transition is moved up by 1.34 eV, which makes the least direct gap 8.00 eV, as in HSE06. That is also its band gap.", "The transition across r²SCAN+rVV10's least direct gap, at Γ, is forbidden or nearly so: its Kane energy 2|p|²/m is under 0.01 eV. The first transition at that point whose mean Kane energy is 1 eV or more lies 1.17 eV higher.", "Direct absorption that is under 1 per μm, but can still matter in a thick piece, begins at the least direct gap of 8.00 eV.", "Some polarisation reaches 1 per μm at 8.69 eV, and at 9.08 eV all of them do, a spread of 0.40 eV. The first polarisation lies along b and the last at 7° from c, 90° apart.", "Up to 15 eV, the mean ε₂, smoothed by 0.1 eV, has peaks of 2.9 at 12.5 eV and 2.5 at 14.0 eV."]}, "run_times": {"this_property": ["HSE06 single point with band energies (32 atoms, 18 k-points, bands at 7 k-points): 15 s on 16 vCPUs (AMD EPYC).", "r²SCAN+rVV10 single point with independent-particle optics (32 atoms, 60 k-points, 30-point k-mesh for the optics, 149 bands, k·p interpolation between the k-points): 20 s on 16 vCPUs (AMD EPYC).", "r²SCAN+rVV10 single point with independent-particle optics (32 atoms, 60 k-points, 1 k-point for the optics, 59 empty bands): 15 s on 16 vCPUs (AMD EPYC).", "Together these used 13 vCPU-minutes."]}}